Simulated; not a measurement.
{"formula": "RbMgAsCl6", "space_group": "P312", "property": "Bader charges", "method": {"name": "r²SCAN+rVV10, with Bader's analysis of the density", "program": "our DFT code", "known_error": "In our tests on over 100 crystals, our DFT code's and VASP's mean charges of an element differed by 0.01 e in the median, and by about 0.3 e at most, in perchlorates, where our DFT code's match a calculation with all the electrons."}, "notes": ["A Bader charge is not an oxidation state: in a salt it's usually smaller, and in an alloy it also counts how the atoms share the space.", "Our own script averages the atoms' charges, and gives any maximum of the density on a bond between two like atoms of a non-metal or metalloid to those atoms.", "The remaining notes are on the crystal's structure and ground state.", "The gap of a halide in r²SCAN+rVV10 is typically 25 to 35% too narrow, by our tests."], "structure": {"cell": {"a": 6.46, "c": 7.24}, "sites": [["Rb", "1a", 0, 0, 0], ["Mg", "1d", "1/3", "2/3", 0.5], ["As", "1f", "2/3", "1/3", 0.5], ["Cl", "6l", 0.0008, 0.369, 0.6978]], "relaxed_in": "r²SCAN+rVV10", "starting_structure": "a calculated one from the Alexandria database"}, "values": {"mean_charges_e": {"Rb": 0.89, "Mg": 1.74, "As": 1.38, "Cl": -0.67}, "mean_basin_volumes_Å3": {"Rb": 28.6, "Mg": 5.5, "As": 14.0, "Cl": 32.3}}, "ground_state": {"method": "r²SCAN+rVV10", "program": "our DFT code", "energy_above_hull_meV_per_atom": 60, "magnetic_order": "none"}, "notes_on_the_results": {"notes": ["The basins leave out 8% of the cell, where the density is under 0.001 electrons per bohr³."]}, "run_times": {"this_property": ["Our DFT code, r²SCAN+rVV10 single point with Bader charges (9 atoms, 180 k-points): 35 s on 4 vCPUs (Intel Xeon)."]}}